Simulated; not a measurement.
{"formula": "Rb2PbSnBr6", "space_group": "P2_1/c", "property": "refractive index and optical absorption", "method": {"name": "r²SCAN with spin–orbit coupling, by independent particles, with the shift that would give HSE06's gap without the coupling, and without excitons, local fields or phonons", "program": "dft", "known_error": "In our tests it missed 15 measured gaps of compounds of Tl, Pb or Bi by 0.4 eV on average, mostly too low, and eight refractive indices were 4% too high."}, "notes": ["Each transition is smeared by 0.1 eV, which limits how well an onset is placed.", "If this is a halide perovskite, its gap with the coupling is far too narrow: in our tests by 0.5 eV with germanium, and in static cubic cells by 1.1 to 2.1 with tin and 1.5 with lead.", "The remaining notes are on the crystal's structure and ground state.", "Without spin–orbit coupling, the gap in r²SCAN+rVV10 of a compound of Pb, Bi or Po can be far wider than the real one, as it is in PbTe and Bi₂Te₃.", "With spin–orbit coupling a gap in r²SCAN+rVV10 is usually too narrow, so it needn't be nearer the real one than the gap without."], "caution": "Some of these results are doubtful; see the notes after them.", "values": {"refractive_index_at_long_wavelengths": 2.16, "electronic_permittivity": 4.67, "refractive_index_at_589_nm": 2.4, "refractive_index_at_589_nm_by_polarisation": {"along a": 2.35, "along b": 2.41, "perpendicular to the ab plane": 2.45}, "birefringence_at_long_wavelengths": 0.05, "birefringence_at_589_nm": 0.093, "abbe_number": null, "onset_of_direct_absorption_at_1_per_μm_eV": 1.73, "onset_above_band_gap_eV": 0.19, "onset_of_direct_absorption_at_10_per_μm_eV": 2.68, "direct_absorption_at_589_nm_per_μm": 3.6, "efficiency_of_an_ideal_solar_cell_0.5_μm_thick_by_direct_absorption_percent": 25.8}, "structure": {"cell": {"a": 7.617, "b": 8.383, "c": 13.655, "beta": 123.76}, "sites": [["Rb", "4e", 0.2874, 0.0904, 0.7506], ["Pb", "2a", 0, 0, 0], ["Sn", "2d", 0.5, 0, 0.5], ["Br", "4e", 0.1463, 0.0236, 0.2527], ["Br", "4e", 0.2324, 0.6884, 0.0512], ["Br", "4e", 0.3754, 0.1932, 0.0518]], "relaxed_in": "r²SCAN+rVV10", "starting_structure": "a calculated one from the Alexandria database"}, "ground_state": {"method": "r²SCAN+rVV10", "program": "dft", "energy_above_hull_meV_per_atom": 25, "magnetic_order": "none"}, "notes_on_the_results": {"notes": ["Every transition is moved up by 0.31 eV, which without the coupling would make the least direct gap 2.18 eV, as in HSE06. The coupling narrows r²SCAN's least direct gap by 0.63 eV, to 1.24 eV, which the shift makes 1.54 eV. It narrows r²SCAN's band gap by 0.63 eV, and the same change turns the 2.18 eV in HSE06 into 1.54 eV.", "The absorption at 589 nm is rough: near that height above the edge, a sum on this k-mesh without the coupling is up to 50% off the converged absorption. The absorption that is given below without the coupling is the converged one.", "The polarisations' onsets lie close together: their spread, from where one reaches 1 per μm to where all do, is 0.05 eV.", "Up to 9 eV, the mean ε₂, smoothed by 0.1 eV, has peaks of 3.2 at 3.2 eV, 3.6 at 3.9 eV and 4.7 at 4.7 eV.", "Light of 589 nm lies above the direct gap, so the index there is the real part of a complex one, which we haven't tested and which can change fast with the wavelength. The mean index rises by 0.1763 from 656 to 486 nm, for an Abbe number of 8.0, which doesn't count, since the crystal absorbs at or near those wavelengths.", "Sunlight (AM1.5G) offers 27.5 mA/cm² above the band gap of 1.54 eV, of which a film 500 nm thick on a mirror, with no reflection at its front, absorbs 22.6. With only the radiative loss of a perfect absorber with that gap, a film's efficiency would be 25.8%.", "Without the coupling, by the same functional and shift, absorption would reach 1 per μm at 2.35 eV, which is 0.17 eV above its band gap of 2.18 eV; the spread between polarisations would be 0.26 eV; the index at 589 nm would be 2.32; a film's efficiency would be 15.5%."]}, "run_times": {"this_property": ["r²SCAN single point (20 atoms, 18 k-points): 28 s on 4 vCPUs (Intel Xeon).", "r²SCAN single point (20 atoms, 60 k-points): 17 s on 16 vCPUs (Intel Xeon).", "r²SCAN single point with band energies, 3 runs (20 atoms, 18 k-points): from 8 s (bands at 17 k-points) to 16 s (bands at 55 k-points) on 16 vCPUs (Intel Xeon), summing to 33 s.", "HSE06 single point with band energies (20 atoms, 18 k-points, bands at 3 k-points): 28 s on 32 vCPUs (Intel Xeon).", "r²SCAN+SOC single point with band energies (20 atoms, 18 k-points, with a search for the band edges over many further k-points): 30 s on 16 vCPUs (Intel Xeon).", "r²SCAN+SOC single point with independent-particle optics (20 atoms, 36 k-points, 288-point k-mesh for the optics, 422 bands): 14 min on 16 vCPUs (Intel Xeon).", "r²SCAN single point with independent-particle optics (20 atoms, 36 k-points, 288-point k-mesh for the optics, 211 bands): 88 s on 16 vCPUs (Intel Xeon).", "r²SCAN single point with independent-particle optics (20 atoms, 24 k-points, 12-point k-mesh for the optics, 211 bands, k·p interpolation between the k-points): 2.4 min on 4 vCPUs (Intel Xeon).", "Together these used 5.0 vCPU-hours."]}}